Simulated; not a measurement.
{"formula": "C5H11NO2", "space_group": "Pnma", "property": "electric field gradients and quadrupole couplings", "method": {"name": "r²SCAN+rVV10", "program": "dft", "known_error": "In our tests on 74 crystals, 83 quadrupole couplings of various elements lay typically 10% from the measured ones, and within 25% four times in five, though small ones can be far off."}, "notes": ["The gradients are for atoms at rest. Vzz is the tensor's principal value of largest size. A coupling is the size of eQVzz/h, for the isotope's tabulated quadrupole moment Q (Stone, IAEA, INDC(NDS)-0833, 2021). A site's number counts its element's sites in the structure's order.", "Our tests had no ²H, and no ¹⁴N in a molecule. Where water or a CH₃, NH₃ or NH₄ group turns, a measured coupling is an average, and can be far smaller.", "The remaining notes are on the crystal's structure and ground state.", "In a crystal of molecules, the gap in r²SCAN+rVV10 was typically 35 to 45% narrower than by G₀W₀ in our tests."], "caution": "The crystal's structure or ground state is in some doubt; see the notes after the results.", "values": {"sites": {"C1": {"Vzz_1e21_V_per_m2": 4.17, "asymmetry": 0.09}, "C2": {"Vzz_1e21_V_per_m2": 4.15, "asymmetry": 0.07}, "C3": {"Vzz_1e21_V_per_m2": 3.48, "asymmetry": 0.05}, "C4": {"Vzz_1e21_V_per_m2": 4.25, "asymmetry": 0.07}, "H1": {"Vzz_1e21_V_per_m2": 2.54, "asymmetry": 0.09, "isotope": "2H", "quadrupole_coupling_size_MHz": 0.175, "highest_NQR_line_MHz": 0.135}, "H2": {"Vzz_1e21_V_per_m2": 2.68, "asymmetry": 0.08, "isotope": "2H", "quadrupole_coupling_size_MHz": 0.186, "highest_NQR_line_MHz": 0.143}, "H3": {"Vzz_1e21_V_per_m2": 2.67, "asymmetry": 0.1, "isotope": "2H", "quadrupole_coupling_size_MHz": 0.184, "highest_NQR_line_MHz": 0.143}, "H4": {"Vzz_1e21_V_per_m2": 2.58, "asymmetry": 0.1, "isotope": "2H", "quadrupole_coupling_size_MHz": 0.178, "highest_NQR_line_MHz": 0.138}, "H5": {"Vzz_1e21_V_per_m2": 2.74, "asymmetry": 0.04, "isotope": "2H", "quadrupole_coupling_size_MHz": 0.19, "highest_NQR_line_MHz": 0.144}, "H6": {"Vzz_1e21_V_per_m2": 2.7, "asymmetry": 0.11, "isotope": "2H", "quadrupole_coupling_size_MHz": 0.186, "highest_NQR_line_MHz": 0.145}, "O1": {"Vzz_1e21_V_per_m2": -13.5, "asymmetry": 0.38, "isotope": "17O", "quadrupole_coupling_size_MHz": 8.33, "highest_NQR_line_MHz": 2.44}, "O2": {"Vzz_1e21_V_per_m2": -12.8, "asymmetry": 0.48, "isotope": "17O", "quadrupole_coupling_size_MHz": 7.91, "highest_NQR_line_MHz": 2.28}, "N": {"Vzz_1e21_V_per_m2": 0.059, "asymmetry": 0.06, "Vzz_axis": "at 18° to its shortest bond (to C)", "isotope": "14N", "quadrupole_coupling_size_MHz": 0.029, "highest_NQR_line_MHz": 0.022}}}, "structure": {"cell": {"a": 14.448, "b": 6.645, "c": 5.904}, "sites": [["C", "4c", 0.0795, 0.25, 0.0447], ["C", "4c", 0.2289, 0.25, 0.8602], ["C", "4c", 0.2934, 0.25, 0.654], ["C", "8d", 0.0961, 0.0661, 0.6921], ["H", "4c", 0.005, 0.25, 0.0146], ["H", "8d", 0.0208, 0.0707, 0.6836], ["H", "8d", 0.101, 0.1149, 0.1349], ["H", "8d", 0.1207, 0.5654, 0.7847], ["H", "8d", 0.1268, 0.071, 0.5245], ["H", "8d", 0.2435, 0.1168, 0.9616], ["O", "4c", 0.2608, 0.25, 0.4576], ["O", "4c", 0.3775, 0.25, 0.7094], ["N", "4c", 0.126, 0.25, 0.8184]], "relaxed_in": "r²SCAN+rVV10", "starting_structure": "a measured one from the Crystallography Open Database"}, "ground_state": {"method": "r²SCAN+rVV10", "program": "dft", "energy_above_hull_meV_per_atom": 143, "magnetic_order": "none"}, "notes_on_the_results": {"notes": ["Among the atoms of N, Vzz lies along 2 different directions.", "By Löwdin's projections, N's p orbital along the axis of Vzz holds 1.22 electrons, and the two across it 1.22 each on average. These counts move charge from anions to cations, so they compare only between sites with like neighbours, and to about 0.03 electron. In our tests an imbalance of under 0.2 electron followed the gradient poorly.", "The remaining notes are on the crystal's structure and ground state.", "Its volume ends 7% smaller than in the measured structure from which it began. The calculation leaves out thermal and zero-point expansion.", "Another structure of this formula, a measured one (COD 2005161) in space group P-1, made of separate C₅H₁₁O₂N molecules whose atoms are bonded differently, lies 78 meV per atom below the crystal."]}, "run_times": {"this_property": ["r²SCAN+rVV10 single point with electric field gradients (76 atoms, 80 k-points): 30 s on 16 vCPUs (Intel Xeon).", "r²SCAN+rVV10 single point (76 atoms, 80 k-points): 38 s on 16 vCPUs (Intel Xeon).", "Together these used 18 vCPU-minutes."]}}